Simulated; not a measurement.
{"formula": "Y2CuAu4Ga3", "space_group": "P-4m2", "property": "plasma frequency and Fermi velocity", "method": {"name": "r²SCAN", "program": "The DFT code and BoltzTraP2 26.3.1", "known_error": "In our tests on 28 metals, its plasma frequencies missed the measured ones by 13% in the median and were mostly too high, most of all in the magnets Fe and FeSn, at 1.7 and 2.6 times the measured."}, "notes": ["BoltzTraP2 interpolated the bands from 4464 irreducible k-points. The sums over the Fermi surface are at 300 K, without spin–orbit coupling. The plasma frequency is Drude's, unscreened. All electrons are taken to have one mean free path λ, which isn't calculated. Correlations that make electrons heavier are left out."], "structure": {"cell": {"a": 4.282, "c": 10.529}, "sites": [["Y", "2g", 0, 0.5, 0.2438], ["Cu", "1a", 0, 0, 0], ["Au", "1c", 0.5, 0.5, 0.5], ["Au", "1d", 0, 0, 0.5], ["Au", "2g", 0, 0.5, 0.868], ["Ga", "1b", 0.5, 0.5, 0], ["Ga", "2g", 0, 0.5, 0.6358]], "relaxed_in": "r²SCAN", "starting_structure": "a calculated one from the Alexandria database"}, "values": {"plasma_frequency_eV": 4.86, "rms_fermi_velocity_1e5_m_per_s": 5.82, "resistivity_times_mean_free_path_1e-16_ohm_m2": 12.9, "lowest_plasma_frequency_eV": 3.5, "highest_plasma_frequency_eV": 5.41, "resistivity_times_mean_free_path_along_best_axis_1e-16_ohm_m2": 10.3, "resistivity_times_mean_free_path_along_worst_axis_1e-16_ohm_m2": 25.4}, "ground_state": {"method": "r²SCAN", "program": "dft", "energy_above_hull_meV_per_atom": 54, "magnetic_order": "none"}, "notes_on_the_results": {"notes": ["The plasma frequency is 5.41 eV in the ab plane and 3.50 along c, with a root mean square of 4.86. On their own k-mesh, these sums have 0.51 states per eV and atom at the Fermi level.", "The resistivity times λ is 10.3 × 10⁻¹⁶ Ω m² in the ab plane and 25.4 along c, with a harmonic mean of 12.9."]}, "run_times": {"this_property": ["r²SCAN single point with band energies (10 atoms, 256 k-points, bands at 50 k-points): 54 s on 4 vCPUs (Intel Xeon).", "r²SCAN single point with band energies, 14 runs (10 atoms, 256 k-points): from 19 s (bands at 115 k-points) to 2.1 min (bands at 1,116 k-points) on 16 vCPUs (Intel Xeon), summing to 15 min.", "BoltzTraP2, band interpolation and Boltzmann transport, 5 runs (10 atoms): from 4 s (7 bands, 50 irreducible k-points) to 25 s (8 bands, 1,672 irreducible k-points) on 4 vCPUs (AMD EPYC), summing to 47 s.", "BoltzTraP2, band interpolation and Boltzmann transport (10 atoms, 8 bands, 4,464 irreducible k-points): 2.1 min on 32 vCPUs (AMD EPYC).", "Together these used 5.2 vCPU-hours."]}}